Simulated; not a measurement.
{"formula": "La2NiPdO6", "space_group": "C2/m", "property": "band gap and magnetic moments under pressure", "method": {"name": "r²SCAN+U (U = 2.4 eV on Ni), from cells of slightly less and more volume with the shape and atoms relaxed, at 0 K", "program": "dft", "known_error": "In our tests of r²SCAN on nine mostly stiff crystals without moments, the gap's dE/d ln V was on average 1.0 eV from the measured one and its dE/dP 7 meV per GPa, though a soft crystal's error per GPa can be many times that, and those tests say nothing of a magnet's slopes."}, "notes": ["The remaining notes are on the crystal's structure and ground state.", "In our tests on oxides of divalent Mn or Ni, the gap in r²SCAN with a U was mostly too narrow, by up to 1.8 eV.", "r²SCAN+U can choose the wrong magnetic order, or give one to a crystal that really has none."], "caution": "Some of these results are doubtful; see the notes after them.", "structure": {"cell": {"a": 9.669, "b": 5.509, "c": 5.645, "beta": 125.57}, "sites": [["La", "4i", 0.2501, 0, 0.741], ["Ni", "2a", 0, 0, 0], ["Pd", "2d", 0, 0.5, 0.5], ["O", "4i", 0.2521, 0, 0.1645], ["O", "8j", 0.0509, 0.2505, 0.3028]], "relaxed_in": "r²SCAN+U (U = 2.4 eV on Ni)", "starting_structure": "a calculated one from the Alexandria database"}, "values": {"gap_slope_with_pressure_meV_per_GPa": null, "gap_slope_with_log_volume_eV": null, "least_direct_gap_slope_with_log_volume_eV": -2.81, "log_moment_slope_with_log_volume": 0.18, "hydrostatic_bulk_modulus_GPa": 166}, "ground_state": {"method": "r²SCAN+U", "program": "dft", "energy_above_hull_meV_per_atom": 9, "band_gap_eV": 1.78, "magnetic_order": "antiferromagnetic"}, "notes_on_the_results": {"notes": ["With 2% less and more volume (steps of 0.02 in ln V), and the shape and atoms relaxed, in the same magnetic order, the pressure changes by +3.48 and −3.16 GPa, which is a bulk modulus of 166 GPa. Each 1% of volume changes a by 0.35%, b by 0.36% and c by 0.21%, and the angles too.", "The r²SCAN+U gap changes by +42 meV when squeezed and by −55 meV when stretched. Those make no single slope, as the bottom of the conduction bands moves to another k-point when squeezed. The squeezed side alone gives a dE/d ln V of −2.12 eV and the stretched side −2.73, and neither counts as a result.", "The least direct gap changes by +58 meV when squeezed and by −55 meV when stretched, so its dE/d ln V is −2.81 eV and its dE/dP is 16.9 meV per GPa.", "The integral of the spin density's size, which is 0.20 μB per atom, changes by −0.38% when squeezed and by +0.34% when stretched, so d ln m/d ln V is 0.18.", "In this method a strain lowers the structure's energy, so it is mechanically unstable, and these results are for it with its symmetry kept.", "The remaining notes are on the crystal's structure and ground state.", "The crystal lies 9 meV per atom above another structure of this formula, one from Alexandria in space group P2_1/c."]}, "run_times": {"this_property": ["r²SCAN+U relaxation in a fixed cell, 7 runs (20 atoms, 192 k-points, spin-polarised): from 29 s (1 step) to 57 s (4 steps) on 16 vCPUs (AMD EPYC), summing to 5.7 min.", "r²SCAN+U single point with band energies, 3 runs (20 atoms, 192 k-points, spin-polarised): from 26 s (bands at 50 k-points) to 41 s (bands at 61 k-points) on 16 vCPUs (AMD EPYC), summing to 1.8 min.", "Together these used 2.0 vCPU-hours."]}}